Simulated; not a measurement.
{"property": "segregation of a dopant, solute or vacancy to a planar fault", "host": "Pt", "host_structure": "fcc", "fault": "intrinsic stacking fault on (1 1 1)", "guest": "Zr on a site of Pt", "series": ["Guests on sites of Pt at the intrinsic stacking fault on (1 1 1) in fcc Pt"], "definition": "A segregation energy is that of the cell with the guest at a site, less that with it at the reference, 12.6 Å from the fault's middle. A negative one means that the fault binds the guest.", "method": "r²SCAN, with plane waves and PAW, in a fixed periodic cell of 132 sites, in which the faults lie 25 Å apart and the guest 9.7 Å from its images. The learned potential PET-MAD, which knows no charge, relaxed 15 starts, with the guest or its neighbours pushed off each site. r²SCAN relaxed every atom, from each ideal site, keeping each start's symmetry. The plane waves faded out smoothly about a cutoff of 570 eV, with Gaussian smearing of 0.2 eV, and energies are taken to zero width. It was relaxed on 4×4×1 k-points, and its energy is on 7×7×2. The DFT code's search for lower electronic states ran on each final structure, on the coarser mesh, and included magnetic ones. PBEsol and RPBE repeated the main sites as single points on r²SCAN's structures, at 330 and 330 eV. The structures were scaled by 0.994 for PBEsol and 1.013 for RPBE, which brings the pure host to that functional's own volume. There is no spin–orbit coupling, and no vibration or temperature. Neighbours are listed out to 3.40 Å, or to 1.22 times the nearest one's distance if that is more.", "known_errors": "No segregation energy has been checked directly. The changes that they imply in an intrinsic fault's energy missed their check against four measured alloys of Cu and Ag, with 5 to 10% of solute: all fell, as measured, but the median error was 75% (8 mJ/m²), and the three of Cu fell too far. Wider or longer cells, or denser k-meshes, moved the energies of ten substitutional solutes in nonmagnetic elemental metals by 0.005 eV (5%) on average, and at most by 0.02. Larger cells weren't tried in compounds. A search with three times the starts and no symmetry changed one of 13 cases drawn at random, none of them an interstitial, by over 0.01 eV. That was Ni in TiN, by 0.06, which can leave its site in several directions. A metal's expansion is an estimate, corrected by the finer mesh's stress and a guessed stiffness, and can differ by 0.05 Å from its relaxed structure's.", "segregation_energy_on_the_site_nearest_the_fault's_middle_eV": {"r2SCAN": -0.154, "PBEsol": -0.157, "RPBE": -0.136}, "agreement": "The methods agree on the sign. They span 0.021, or 14% of their mean size.", "sites": [{"height_ang": -1.17, "segregation_energy_eV": {"r2SCAN": -0.154, "PBEsol": -0.157, "RPBE": -0.136}, "r2SCAN": {"without_the_guest": {"stacking": "hexagonal", "neighbours_ang": "6 Pt at 2.787, 3 Pt at 2.806, 3 Pt at 2.832", "bader_charge_e": -0.01}, "neighbours_ang": "6 Pt at 2.788, 3 Pt at 2.802, 3 Pt at 2.816", "move_off_the_site_ang": 0.06, "bader_charge_e": 1.95, "segregation_on_the_coarser_mesh_eV": -0.125}}, {"height_ang": -3.46, "segregation_energy_eV": {"r2SCAN": -0.147, "PBEsol": -0.14, "RPBE": -0.127}, "r2SCAN": {"without_the_guest": {"stacking": "cubic", "neighbours_ang": "3 Pt at 2.781, 6 Pt at 2.787, 3 Pt at 2.806", "bader_charge_e": 0.01}, "neighbours_ang": "9 Pt at 2.781, 3 Pt at 2.812", "move_off_the_site_ang": 0.07, "bader_charge_e": 1.95, "segregation_on_the_coarser_mesh_eV": -0.148}}, {"height_ang": -5.73, "segregation_energy_eV": {"r2SCAN": -0.039}, "r2SCAN": {"without_the_guest": {"stacking": "cubic", "neighbours_ang": "6 Pt at 2.783, 6 Pt at 2.787", "bader_charge_e": 0.0}, "neighbours_ang": "3 Pt at 2.774, 6 Pt at 2.779, 3 Pt at 2.785", "move_off_the_site_ang": 0.01, "bader_charge_e": 1.95, "segregation_on_the_coarser_mesh_eV": -0.059}}, {"height_ang": -10.28, "segregation_energy_eV": {"r2SCAN": 0.007}, "r2SCAN": {"without_the_guest": {"stacking": "cubic", "neighbours_ang": "12 Pt at 2.787", "bader_charge_e": 0.0}, "neighbours_ang": "12 Pt at 2.781", "move_off_the_site_ang": 0.0, "bader_charge_e": 1.94, "segregation_on_the_coarser_mesh_eV": 0.006}}, {"height_ang": -12.56, "role": "the reference", "stands_at_eV": 0.0, "r2SCAN": {"without_the_guest": {"stacking": "cubic", "neighbours_ang": "12 Pt at 2.787", "bader_charge_e": 0.0}, "neighbours_ang": "12 Pt at 2.781", "move_off_the_site_ang": 0.0, "bader_charge_e": 1.95}}], "change_in_the_fault's_energy_for_each_percent_of_those_sites_mJ_per_m2": {"about": "It's an estimate for dilute guests spread at random, with no segregation. One part sums the energies on the 6 atomic planes of Pt nearest the fault, and is uncertain by about 1.0, from the reference alone. The other is from the fault's own stress, as each per cent changes the lattice by +0.091%, taken as alike along all axes.", "r2SCAN": -12.4, "its_parts": {"from_the_sites": -16.2, "from_the_lattice": 3.7}}, "relaxation_volume_at_the_reference_from_the_cell's_pressure_r2SCAN_ang3": 4.2, "clean_fault_r2SCAN": {"energy_mJ_per_m2": 336, "expansion_along_the_normal_ang": 0.08, "volume_for_each_site_ang3": 15.36}, "perfect_crystal_r2SCAN": {"space_group": "Fm-3m (225)", "unstrained_cell_to_which_the_indices_refer": {"a_ang": 3.942, "b_ang": 3.942, "c_ang": 3.942, "alpha": 90.0, "beta": 90.0, "gamma": 90.0}, "bulk_modulus_at_fixed_shape_and_sites_GPa": 271}, "structures_r2SCAN": {"about": "The atoms are those nearest the guest, in Å from it, with z along the fault's normal.", "cell_ang": [[8.361, -4.827, 0.0], [0.0, 9.655, 0.0], [0.0, 0.0, 25.116]], "at_a_height_of_-1.17_ang": ["Zr 0.000 0.000 0.000", "Pt 1.393 2.415 -0.052", "Pt 2.788 -0.001 -0.052", "Pt -1.395 -2.413 -0.052", "Pt 1.395 -2.413 -0.052", "Pt -2.788 -0.001 -0.052", "Pt -1.393 2.415 -0.052", "Pt 1.423 0.821 2.270", "Pt 0.000 -1.643 2.270", "Pt -1.423 0.821 2.270", "Pt 1.385 0.800 -2.318", "Pt 0.000 -1.599 -2.318", "Pt -1.385 0.800 -2.318", "Pt -2.780 -1.605 2.274", "Pt 2.780 -1.605 2.274", "Pt 0.000 3.210 2.274", "Pt -2.799 -1.616 -2.357", "Pt 2.799 -1.616 -2.357", "Pt 0.000 3.232 -2.357", "Pt 0.000 0.000 4.563", "Pt 4.178 2.412 -0.067", "Pt 0.000 -4.824 -0.067", "Pt -4.178 2.412 -0.067", "Pt 1.396 -4.039 2.268", "Pt -2.800 3.228 2.268", "Pt 2.775 3.214 -2.368", "Pt 4.171 0.796 -2.368", "Pt -1.396 -4.010 -2.368", "Pt 1.396 -4.010 -2.368", "Pt -4.171 0.796 -2.368"], "at_the_reference": ["Zr 0.000 0.000 0.000", "Pt 1.390 2.407 0.000", "Pt 2.780 0.000 0.000", "Pt -1.390 -2.407 0.000", "Pt 1.390 -2.407 0.000", "Pt -2.780 0.000 0.000", "Pt -1.390 2.407 0.000", "Pt 1.391 0.803 -2.273", "Pt -1.391 -0.803 2.273", "Pt 1.391 -0.803 2.273", "Pt 0.000 -1.606 -2.273", "Pt 0.000 1.606 2.273", "Pt -1.391 0.803 -2.273", "Pt 2.799 1.616 2.282", "Pt -2.799 -1.616 -2.282", "Pt 0.000 -3.232 2.282", "Pt 2.799 -1.616 -2.282", "Pt -2.799 1.616 2.282", "Pt 0.000 3.232 -2.282", "Pt -4.174 -0.797 2.280", "Pt 2.778 3.216 -2.280", "Pt -2.778 -3.216 2.280", "Pt 4.174 0.797 -2.280", "Pt -1.396 -4.013 -2.280", "Pt 2.778 -3.216 2.280", "Pt 1.396 -4.013 -2.280", "Pt 4.174 -0.797 2.280", "Pt -4.174 0.797 -2.280", "Pt -1.396 4.013 2.280", "Pt -2.778 3.216 -2.280"]}, "run_times": ["r²SCAN relaxation of the perfect crystal, in the DFT code (1 atoms): 16 s on 8 vCPUs (AMD EPYC).", "r²SCAN relaxation of a fault, with single points of it and of the perfect crystal, in the DFT code (11 atoms): 445 s on 16 vCPUs (AMD EPYC).", "a search of a guest's sites and forms on the learned potential PET-MAD (132 atoms): 50 s on 16 vCPUs (AMD EPYC).", "r²SCAN runs of the wide cell without a guest, in the DFT code, 2 runs (132 atoms): 133 to 540 s each on 16 vCPUs (AMD EPYC, AMD EPYC 9755).", "r²SCAN relaxation and single point of a guest at one site, in the DFT code, 5 runs (132 atoms): 2,998 to 4,767 s each on 16 vCPUs (AMD EPYC, Intel Xeon).", "PBEsol search for the perfect crystal's volume, in the DFT code (1 atoms): 5 s on 8 vCPUs (AMD EPYC).", "PBEsol single points on r²SCAN's structures, in the DFT code, 3 runs (132 atoms): 392 to 3,249 s each on 16 vCPUs (AMD EPYC, Intel Xeon).", "RPBE search for the perfect crystal's volume, in the DFT code (1 atoms): 5 s on 8 vCPUs (AMD EPYC).", "RPBE single points on r²SCAN's structures, in the DFT code, 3 runs (132 atoms): 258 to 1,601 s each on 16 vCPUs (AMD EPYC, AMD EPYC 9755, Intel Xeon)."]}